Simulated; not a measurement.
{"fragment": "Al(CH3)2", "formula": "AlC2H6", "covered_by": "Ti*, 25 in the cell, or 17.9 a nm²", "face": "Al₃Ti(110)", "about": "Part of a network of reactions for the thermal atomic layer deposition of Al3Ti on itself. The slab was cut from the crystal at rev-vdW-DF2's lattice (a = 3.833, c = 8.610 Å), and is 8.1 Å thick, with its lowest 57% of atoms held and Al outermost. In rev-vdW-DF2 it had the lowest surface energy of 23 endings of 9 low-index faces that aren't polar, each in its smallest cell, at chemical potentials midway between those of the film's equilibria with its two neighbouring solids. In rev-vdW-DF2's tests of this slab with Cl, CO and an adatom, a finer k-mesh than the energies' moved an energy of adsorption by up to 0.03 eV (1.9%), a wider cell (where the site was the same) by 0.007 eV (0.5%), and more held layers by 0.07 eV (4.5%), where the percentages are of those energies' mean size.", "method": "Plane-wave PAW DFT in our DFT code. rev-vdW-DF2 made the structures and vibrations, from starts that learned potentials proposed, and r²SCAN+rVV10, optB88-vdW and RPBE are single points on those structures. optB88-vdW is close kin to rev-vdW-DF2, so their agreement shows little. RPBE has no dispersion, so it binds large fragments too weakly, to the slab and to each other. A star marks what is adsorbed. Energies are electronic, with no zero-point energy unless they say so. PET-MAD ran with D3 dispersion. The slab is Al66Ti18, with its lowest 48 atoms held, in a cell of 1.40 nm² by 27.5 Å, with a dipole correction. Its k-mesh is 2×2 shifted for structures and 3×3 shifted for energies, which are extrapolated from a Gaussian smearing of 0.2 eV. Each energy had a search for lower electronic states. rev-vdW-DF2's also tested for a magnet, and the other methods have spin only where it found one. But r²SCAN+rVV10, which favours magnets, was tried with spin on this layer in any case. In a bond or a structure the slab's atoms are marked (s) and the layer's (l), and z is from the slab's highest atom under the layer alone. Atoms count as bonded within 1.22 times the sum of their covalent radii plus 0.1 Å, and hollows of different stacking aren't told apart. Wavenumbers are with the slab held still, so by the reduced mass the stretch of a bond to one of its atoms is too low, by up to about half where that atom is much the lighter. The layer is held still too, so the stretch of a heavy atom's bond to one of its light atoms can be several times too low. The layer serves as the surface. Its atoms stay near their places in the lowest arrangement found in which all touch the slab, and none of the slab's moves by over about 1.8 Å. Each energy is taken against that layer alone. Whatever the equation names is added to the whole layer. Whether such a layer would form, or last at a process's temperature, isn't tested here.", "the_layer_alone_in_rev-vdW-DF2": {"copies_by_their_bonds": {"Ti to 1 Al": 11, "Ti to 4 Al and 1 Ti": 6, "Ti to 5 Al": 6, "Ti to 2 Al": 2}, "contacts_of_bonding_length_between_copies": {"Ti–Ti": 77}, "it_rebuilds_the_face": "It moves atoms of the slab by up to about 1.1 Å."}, "known_errors": ["Against 9 binding energies of H, O and small molecules on Ru, Rh and Ir, derived from measurements, the mean absolute error was 0.33 eV (29% of the mean size) in rev-vdW-DF2, 0.49 (43%) in r²SCAN+rVV10, 0.33 (29%) in optB88-vdW and 0.29 (25%) in RPBE. In rev-vdW-DF2, all of them were too strong. RPBE's error is mostly that of NH₃ and two alkanes, which it binds too weakly or not at all. In rev-vdW-DF2, 7 differences between them of over 0.2 eV (0.61 on average) were 25% off, and 100% had the right sign. So rev-vdW-DF2 missed our pass mark (0.2 eV and 25%, with differences under 50% off and 85% right in sign). Trends between faces are barely tested. No measured case had a halogen, a precursor or a large ligand, or was on Mo or a compound.", "In all 26 whole reactions that were checked against tabulated enthalpies (of metal halides, carbonyls and RuO₄), all four methods put the way from the gaseous precursor to the film too far uphill, by a mean 1.6 to 1.9 eV a molecule (47% to 57% of the mean size). Their spread doesn't show this error, and how it's shared among the steps is unknown.", "That check is of clean faces. Among spectators only two values were checked, water's binding among O on Ru and CO's barrier to burning among O on Rh (with 0.44 of a layer, against the measured 0.5), and the mean absolute error was 0.18 eV (20% of the mean size) in rev-vdW-DF2, 0.33 (37%) in r²SCAN+rVV10, 0.18 (21%) in optB88-vdW and 0.27 (30%) in RPBE. These are too few for a pass.", "A lower arrangement may exist. A fragment that is no step's reactant has seldom had such a start.", "Of 161 random states and tops on covered faces, a search twice as long from another seed found one lower by over 0.1 eV for 29 (18%), by 1.12 eV at most, and only a higher one for 25. It found one for 1 of the 2 that had none.", "In 14 random cases with no spin in the narrower cells, VASP's r²SCAN+rVV10 gave the saddles' heights over their two ends within 0.008 eV of this program's on average (1.0% of their mean size), and 0.04 eV at worst."], "search": "The learned potential PET-MAD relaxed 112 starts, and then 64 changes to the lowest. Another learned potential relaxed the lowest again, with more starts. DFT relaxed 5 of the proposed structures.", "reaction": "Al(solid) + 2 CH4(g) → Al(CH3)2* + H2(g)", "its_energy_eV": {"covered": {"rev-vdW-DF2": -1.75, "r²SCAN+rVV10": -1.87, "optB88-vdW": -1.79, "RPBE": -0.86, "range": "1.01 eV, 64% of their mean size (0.12 eV without RPBE)", "signs": "agree"}}, "in_rev-vdW-DF2": {"bonded": "Al to 6 Ti; C to 1 Ti; C to 2 Ti", "bonds_to_the_slab_Å": {"Al1–Ti(l)": [2.65, 2.69, 2.71, 2.72, 3.13, 3.25], "C2–Ti(l)": [2.58], "C6–Ti(l)": [2.33, 2.43]}, "own_bonds_Å": {"Al1–C2": 2.08, "C2–H3": 1.11, "C2–H4": 1.1, "C2–H5": 1.12, "Al1–C6": 2.34, "C6–H7": 1.1, "C6–H8": 1.12, "C6–H9": 1.13}, "bader_charge_e": "not given, as its basins were doubtful", "work_function_eV": {"the_layer_alone": 3.64, "with_it": 3.49}, "wavenumbers_cm-1": "84 118 128 161 172 204 226 268 295 356 499 550 565 631 649 1217 1247 1300 1336 1409 1416 2622 2768 2808 2914 2936 2973", "structure_Å": "Al1 0.00 0.00 2.75; C2 0.14 -1.41 4.27; H3 1.00 -1.02 4.86; H4 -0.74 -1.39 4.93; H5 0.40 -2.49 4.15; C6 -1.01 1.77 3.89; H7 -0.81 1.10 4.74; H8 -0.50 2.72 4.18; H9 -2.12 1.97 4.02; Ti(l) 0.04 2.53 1.96; Ti(l) -1.29 -0.18 0.40; Ti(l) 1.36 -0.13 0.40; Ti(l) -0.17 -2.60 2.00; Ti(l) 2.50 1.87 1.86; Ti(l) -2.40 1.81 1.89"}, "notes": ["So that value says nothing of the layer's effect, and isn't given."], "doubts": ["Some of these results are doubtful; see the notes after them."], "notes_on_the_results": {"doubts": ["Al(CH3)2* moves distant atoms of the slab or the layer by up to 0.96 Å, so its energy may include a change of the face itself.", "Al(CH3)2* had the program's warning on its electronic state: changed order, unconfirmed state.", "The layer alone had the program's warning on its electronic state: changed order."]}, "run_times": ["a search for a fragment's layers with the learned potential PET-MAD (114 atoms): 2,484 s on 16 vCPUs (AMD EPYC).", "anneals by molecular dynamics, and relaxations with a learned potential, and not DFT (109 atoms): 107 s on one shared H100.", "relaxations with a learned potential, and not DFT, 2 runs (109 to 118 atoms): 1 to 27 s each on one shared H100.", "rev-vdW-DF2 relaxation of a slab in our DFT code, 8 runs (109 to 118 atoms): 128 to 957 s each on 16 vCPUs (AMD EPYC, Intel Xeon).", "rev-vdW-DF2 single point on a slab in our DFT code, with a search for lower electronic states, 5 runs (109 to 118 atoms): 36 to 1,121 s each on 16 vCPUs (AMD EPYC, Intel Xeon).", "a search for a fragment's poses with the learned potential PET-MAD (118 atoms): 1,224 s on 16 vCPUs (Intel Xeon).", "r²SCAN+rVV10 single point on a slab in our DFT code, with a search for lower electronic states, 2 runs (109 to 118 atoms): 441 to 590 s each on 16 vCPUs (Intel Xeon).", "optB88-vdW single point on a slab in our DFT code, with a search for lower electronic states, 2 runs (109 to 118 atoms): 60 to 76 s each on 16 vCPUs (AMD EPYC).", "RPBE single point on a slab in our DFT code, with a search for lower electronic states, 2 runs (109 to 118 atoms): 170 to 184 s each on 16 vCPUs (Intel Xeon).", "r²SCAN+rVV10 single point on a slab in our DFT code, with a search for lower electronic states, 2 runs (109 to 118 atoms): 2,015 to 3,981 s each on 32 vCPUs (AMD EPYC, Intel Xeon).", "rev-vdW-DF2 force constants of an adsorbate by finite differences in our DFT code, 2 runs (118 atoms): 435 to 694 s each on 16 vCPUs (AMD EPYC)."]}